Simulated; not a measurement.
{"material": "amorphous SiO₂/largely crystalline HfO₂ with an oxide layer of 50% Al and 50% W", "family": "dipole layers between amorphous silica and largely crystalline hafnia", "design": {"dopant": "Al", "codopant": "W", "share": 50}, "added_cations_1e14_per_cm2": {"Al": 3.63, "W": 3.63}, "method": "Learned potentials made this structure. NEP89 quenched the two films, and PET-MAD relaxed them, and then, with every mass set to 25 u, melted the middle of the stack at 5000 K, held it at 3200 K for 4.5 ps, cooled it to 1400 K in 9 ps and then to 100 K, and relaxed it. r²SCAN at 500 eV (PAW, Γ point, dipole correction) then relaxed it for up to 12 steps, towards 0.12 eV/Å. Atoms tagged 0 stayed where the potentials put them, and those tagged 2 moved as one body. The undoped stacks' and crystalline oxides' values were calculated beforehand in the DFT code, with the same PAW files. A threshold shift is the vacuum step of a blank, which is the same stack with a layer of HfO₂, less this stack's.", "check_against_measurements": "This method missed its check: for six elements, differences between mean shifts were 0.32 V off, where 0.25 was allowed and predicting no change gives 0.44. That supports a large change's direction, and not its size. The other quantities are unchecked. Measured with Al alone, in other stacks: +40 mV for each 10¹⁴/cm² (Suarez-Segovia et al., IEEE Electron Device Letters), and +0.12 V for 0.56 nm of its oxide (Zheng et al., IEEE Transactions on Electron Devices, 2022). No measured shift was compared for W.", "limits": "There is no silicon channel, gate metal or fixed charge, and the layer was put at the interface by hand. The potentials have no explicit long-range electrostatics. PET-MAD's energies favour large dipoles more than r²SCAN's do, so it probably exaggerates differences between layers. The slab's free faces can set its gap. The melt's height is fixed by an assumed volume for each oxide, which the added thickness mostly repeats.", "note": "This is one small glass. Its step scatters from glass to glass by 0.6 to 1.2 V, depending on the layer, so only the mean of many is a prediction. A state's shares are as the DFT code divides it among the atoms, and another division would give other shares.", "zero_of_the_shifts": "The blank only adds HfO₂ to HfO₂, which should shift nothing, yet its vacuum step lies 0.26 ± 0.05 V from that of the stack with no layer, for an unknown cause. So the zero of these shifts is unsure by about that much, and those from the blank were mostly more negative than the measured ones.", "threshold_shift_of_all_cells_V": {"mean": 0.095, "standard_error": 0.073, "cells": 124, "mean_from_the_stack_with_no_layer": 0.362}, "r2SCAN": {"vacuum_step_hafnia_less_silica_eV": -2.171, "slab_gap_eV": 2.847, "highest_filled_state_shares": {"O": 0.96, "Si": 0.02, "Hf": 0.0, "W": 0.0, "Al": 0.02}, "lowest_empty_state_shares": {"O": 0.39, "Si": 0.0, "Hf": 0.07, "W": 0.53, "Al": 0.01}, "threshold_shift_V": 0.563, "largest_force_left_eV_per_angstrom": 0.11, "dopants": {"Al": {"effective_coordination_number": 4.6, "oxygen_bond_angstrom": 1.813, "share_of_its_oxygens_on_Si": 0.32, "share_of_its_oxygens_on_Hf": 0.53}, "W": {"effective_coordination_number": 4.48, "oxygen_bond_angstrom": 1.827, "share_of_its_oxygens_on_Si": 0.0, "share_of_its_oxygens_on_Hf": 0.65}}, "Si_O_Si_bridges": 44, "oxygens_on_one_Si": 9, "O_O_bonds": 0}, "structure_from_the_learned_potentials": {"cell_angstrom": [10.5, 10.5, 30.0], "elements": "O O O Si O Si O Si O O O Si Si O Si O Si O O Si O O O Si Si O O O Si Si O Si O Si O Si O Si O Si O O Si O Si O O O O Si O O O O O O O O O O Si O Si O Si O O O O O Si O Hf Hf O Hf O O O O O O Hf O Hf Hf O Hf O Hf O O O O O Hf Hf Hf O O Hf O Hf O O O O Hf Hf O O O Hf O O O Hf O O Hf O O O Hf O O O O O O Hf O Hf O O O Hf O O Hf O O Hf O O W O O Al O O O O W O O W O O Al O Al O Al O O O W O O", "tags": "11101001101000111110100100000011100101010110010010110101001111001000111022211212212212111122111211121212112121212212112221222121211121221212122111111111111111111111111111", "positions_angstrom": [[2.656, 5.568, 10.092], [4.318, 1.66, 12.384], [4.869, 0.686, 10.196], [3.048, 6.274, 8.693], [7.007, 5.709, 11.851], [3.704, 4.766, 6.228], [3.866, 1.414, 7.739], [3.759, 9.656, 14.418], [8.94, 0.041, 12.256], [5.513, 8.206, 5.614], [4.112, 6.209, 12.241], [8.765, 9.824, 6.546], [5.03, 0.634, 8.555], [2.208, 0.648, 5.79], [1.995, 9.162, 11.798], [3.968, 7.938, 14.663], [5.617, 7.059, 9.238], [8.625, 7.958, 11.765], [6.913, 1.521, 12.098], [8.962, 6.721, 6.737], [1.583, 5.515, 12.591], [8.94, 5.704, 8.017], [10.147, 10.12, 5.702], [2.646, 6.194, 11.595], [7.987, 1.631, 8.533], [7.657, 6.452, 5.767], [0.04, 3.918, 9.174], [5.44, 9.821, 7.664], [5.764, 9.775, 6.057], [8.961, 4.293, 8.814], [3.058, 9.542, 12.946], [7.102, 7.36, 11.805], [0.539, 1.413, 9.475], [3.611, 1.467, 6.138], [2.461, 5.691, 5.625], [3.973, 2.143, 13.847], [8.666, 0.412, 7.736], [8.462, 1.404, 11.554], [1.766, 6.825, 7.872], [0.816, 10.308, 9.377], [6.324, 6.992, 7.811], [7.968, 4.285, 10.062], [5.48, 1.777, 11.286], [6.371, 1.542, 8.606], [6.106, 6.777, 6.205], [8.352, 1.186, 9.997], [8.414, 3.063, 7.884], [5.112, 5.533, 5.802], [2.216, 7.699, 11.246], [1.471, 6.856, 6.263], [6.407, 7.876, 10.387], [10.072, 9.449, 10.038], [4.819, 0.511, 5.462], [3.135, 3.538, 13.876], [8.879, 8.308, 7.142], [5.658, 3.345, 10.924], [3.632, 4.993, 7.849], [3.628, 3.132, 5.816], [2.04, 10.084, 10.446], [9.601, 2.574, 11.549], [9.635, 9.215, 11.604], [5.595, 5.507, 9.677], [1.202, 9.896, 6.208], [1.726, 8.403, 5.728], [6.526, 4.686, 10.68], [1.096, 9.805, 7.812], [4.09, 7.516, 8.892], [7.354, 10.024, 5.729], [0.9, 5.967, 19.181], [1.559, 3.036, 11.402], [0.35, 2.762, 10.393], [10.402, 6.494, 5.996], [4.097, 9.403, 24.104], [9.354, 9.398, 24.116], [5.244, 0.65, 24.538], [2.713, 9.24, 20.307], [1.598, 4.148, 20.908], [0.318, 2.398, 22.72], [10.242, 8.288, 17.232], [5.57, 5.902, 22.719], [5.24, 4.153, 24.534], [4.609, 2.149, 19.485], [4.093, 5.9, 24.104], [8.1, 2.398, 22.534], [6.566, 0.916, 15.288], [1.435, 0.65, 23.002], [7.211, 2.426, 18.937], [2.295, 1.018, 16.482], [4.028, 4.518, 19.996], [8.214, 5.924, 20.289], [0.321, 9.4, 22.721], [8.095, 5.902, 22.533], [9.393, 7.664, 19.897], [10.319, 2.386, 19.435], [5.088, 7.601, 17.444], [1.43, 7.649, 22.998], [5.789, 3.975, 19.215], [2.708, 2.613, 19.99], [7.038, 7.698, 20.926], [2.804, 0.655, 24.477], [8.488, 2.336, 20.518], [10.497, 7.644, 24.532], [2.644, 5.933, 20.402], [5.24, 7.65, 24.535], [4.066, 7.448, 20.453], [6.999, 0.658, 20.86], [8.058, 0.65, 24.495], [5.655, 7.867, 19.318], [4.094, 2.4, 24.106], [1.877, 0.768, 20.831], [2.843, 5.896, 22.515], [0.849, 9.471, 19.401], [1.431, 4.148, 22.999], [2.849, 9.411, 22.517], [8.793, 4.985, 15.136], [5.575, 9.403, 22.725], [5.95, 0.672, 19.016], [6.512, 5.938, 19.14], [2.8, 4.151, 24.473], [9.352, 2.396, 24.116], [0.315, 5.897, 22.716], [8.152, 9.93, 15.739], [8.055, 7.651, 24.49], [6.685, 4.151, 23.016], [10.497, 4.147, 24.534], [5.317, 4.177, 17.179], [2.847, 2.398, 22.516], [9.486, 4.272, 20.61], [2.801, 7.652, 24.467], [0.436, 0.408, 15.906], [8.386, 9.37, 20.479], [9.545, 0.514, 20.718], [9.349, 5.896, 24.115], [9.117, 5.265, 18.447], [8.054, 4.149, 24.49], [8.104, 9.408, 22.534], [3.371, 7.631, 16.689], [0.001, 0.647, 24.537], [1.555, 7.64, 20.931], [6.689, 0.651, 23.019], [4.487, 9.78, 19.45], [5.574, 2.4, 22.726], [6.684, 7.651, 23.016], [3.106, 0.932, 14.522], [8.286, 2.182, 15.214], [9.651, 9.89, 16.686], [0.504, 9.134, 12.475], [1.827, 3.732, 18.519], [0.516, 7.765, 18.992], [10.247, 3.504, 17.07], [6.98, 4.1, 20.884], [7.071, 9.369, 18.933], [3.104, 2.823, 16.357], [4.175, 4.287, 15.818], [3.045, 5.596, 16.348], [5.299, 10.199, 14.435], [0.075, 4.248, 18.954], [6.302, 7.788, 13.115], [9.389, 0.26, 18.179], [1.602, 3.846, 12.943], [5.87, 0.812, 17.046], [0.472, 0.676, 19.554], [1.986, 1.153, 18.428], [4.936, 6.832, 13.607], [0.398, 3.329, 14.2], [5.084, 5.378, 14.691], [2.35, 7.822, 18.406], [9.546, 3.487, 15.393], [3.044, 9.633, 16.046], [5.275, 2.516, 14.782]]}, "structure_after_r2SCAN": {"cell_angstrom": [10.5, 10.5, 30.0], "elements": "O O O Si O Si O Si O O O Si Si O Si O Si O O Si O O O Si Si O O O Si Si O Si O Si O Si O Si O Si O O Si O Si O O O O Si O O O O O O O O O O Si O Si O Si O O O O O Si O Hf Hf O Hf O O O O O O Hf O Hf Hf O Hf O Hf O O O O O Hf Hf Hf O O Hf O Hf O O O O Hf Hf O O O Hf O O O Hf O O Hf O O O Hf O O O O O O Hf O Hf O O O Hf O O Hf O O Hf O O W O O Al O O O O W O O W O O Al O Al O Al O O O W O O", "tags": "11101001101000111110100100000011100101010110010010110101001111001000111022211212212212111122111211121212112121212212112221222121211121221212122111111111111111111111111111", "positions_angstrom": [[2.65, 5.575, 10.091], [4.277, 1.757, 12.317], [4.883, 0.663, 10.199], [3.048, 6.274, 8.693], [6.993, 5.722, 11.862], [3.704, 4.766, 6.228], [3.866, 1.414, 7.739], [3.697, 9.755, 14.354], [8.93, 0.016, 12.246], [5.513, 8.206, 5.614], [4.098, 6.283, 12.215], [8.765, 9.824, 6.546], [5.03, 0.634, 8.555], [2.208, 0.648, 5.79], [1.98, 9.211, 11.739], [3.924, 8.041, 14.599], [5.616, 7.064, 9.232], [8.635, 7.936, 11.738], [6.893, 1.499, 12.138], [8.962, 6.721, 6.737], [1.546, 5.648, 12.544], [8.94, 5.704, 8.017], [10.147, 10.12, 5.702], [2.643, 6.274, 11.553], [7.987, 1.631, 8.533], [7.657, 6.452, 5.767], [0.04, 3.918, 9.174], [5.44, 9.821, 7.664], [5.764, 9.775, 6.057], [8.961, 4.293, 8.814], [3.012, 9.634, 12.889], [7.103, 7.372, 11.791], [0.48, 1.43, 9.454], [3.611, 1.467, 6.138], [2.461, 5.691, 5.625], [3.883, 2.255, 13.753], [8.666, 0.412, 7.736], [8.443, 1.383, 11.558], [1.766, 6.825, 7.872], [0.784, 10.333, 9.348], [6.324, 6.992, 7.811], [7.994, 4.312, 10.077], [5.486, 1.779, 11.267], [6.371, 1.542, 8.606], [6.106, 6.777, 6.205], [8.302, 1.169, 10.007], [8.414, 3.063, 7.884], [5.112, 5.533, 5.802], [2.277, 7.78, 11.145], [1.471, 6.856, 6.263], [6.402, 7.887, 10.38], [10.055, 9.459, 10.012], [4.819, 0.511, 5.462], [3.048, 3.649, 13.808], [8.879, 8.308, 7.142], [5.716, 3.335, 10.895], [3.632, 4.993, 7.849], [3.628, 3.132, 5.816], [2.008, 10.164, 10.421], [9.574, 2.558, 11.543], [9.625, 9.202, 11.571], [5.602, 5.515, 9.683], [1.202, 9.896, 6.208], [1.726, 8.403, 5.728], [6.545, 4.701, 10.675], [1.096, 9.805, 7.812], [4.09, 7.516, 8.892], [7.354, 10.024, 5.729], [0.734, 6.162, 19.091], [1.514, 3.081, 11.401], [0.322, 2.768, 10.384], [10.402, 6.494, 5.996], [3.994, 9.611, 23.973], [9.25, 9.606, 23.985], [5.14, 0.858, 24.407], [2.6, 9.442, 20.18], [1.499, 4.35, 20.78], [0.214, 2.606, 22.589], [10.137, 8.444, 17.113], [5.466, 6.11, 22.588], [5.136, 4.36, 24.402], [4.48, 2.354, 19.348], [3.99, 6.107, 23.973], [7.996, 2.606, 22.402], [6.496, 1.056, 15.148], [1.331, 0.858, 22.871], [7.092, 2.625, 18.814], [2.213, 1.135, 16.376], [3.88, 4.73, 19.798], [8.094, 6.134, 20.154], [0.217, 9.607, 22.59], [7.992, 6.109, 22.402], [9.269, 7.881, 19.77], [10.197, 2.587, 19.329], [4.928, 7.711, 17.355], [1.326, 7.856, 22.867], [5.668, 4.178, 19.09], [2.578, 2.818, 19.832], [6.919, 7.91, 20.8], [2.7, 0.862, 24.346], [8.363, 2.539, 20.387], [10.393, 7.852, 24.4], [2.522, 6.148, 20.255], [5.136, 7.858, 24.404], [3.948, 7.666, 20.349], [6.877, 0.858, 20.727], [7.954, 0.858, 24.364], [5.526, 8.069, 19.195], [3.991, 2.607, 23.975], [1.756, 0.973, 20.704], [2.739, 6.104, 22.384], [0.756, 9.67, 19.249], [1.328, 4.356, 22.868], [2.745, 9.618, 22.386], [8.648, 5.189, 15.02], [5.471, 9.611, 22.594], [5.823, 0.878, 18.879], [6.392, 6.139, 19.034], [2.697, 4.359, 24.342], [9.248, 2.603, 23.985], [0.211, 6.105, 22.585], [8.053, 10.09, 15.617], [7.951, 7.858, 24.359], [6.582, 4.358, 22.884], [10.393, 4.355, 24.403], [5.26, 4.293, 17.064], [2.744, 2.605, 22.384], [9.37, 4.482, 20.484], [2.697, 7.86, 24.336], [0.341, 0.556, 15.804], [8.252, 9.579, 20.34], [9.427, 0.706, 20.592], [9.246, 6.104, 23.984], [8.978, 5.486, 18.317], [7.95, 4.357, 24.358], [8.0, 9.615, 22.403], [3.236, 7.715, 16.573], [-0.102, 0.855, 24.406], [1.429, 7.848, 20.807], [6.586, 0.859, 22.888], [4.354, 9.981, 19.298], [5.47, 2.608, 22.595], [6.581, 7.859, 22.885], [3.021, 1.046, 14.433], [8.161, 2.378, 15.055], [9.544, 10.05, 16.578], [0.501, 9.101, 12.426], [1.67, 3.954, 18.36], [0.392, 7.959, 18.864], [10.066, 3.677, 16.962], [6.864, 4.296, 20.759], [6.931, 9.568, 18.804], [3.046, 2.923, 16.282], [4.111, 4.384, 15.706], [2.963, 5.69, 16.22], [5.227, 10.313, 14.362], [-0.071, 4.446, 18.814], [6.313, 7.843, 13.096], [9.262, 0.433, 18.062], [1.515, 3.978, 12.886], [5.804, 0.991, 16.912], [0.346, 0.872, 19.423], [1.836, 1.366, 18.305], [4.918, 6.931, 13.566], [0.286, 3.536, 14.124], [5.054, 5.469, 14.611], [2.236, 7.937, 18.311], [9.399, 3.691, 15.272], [2.964, 9.745, 15.963], [5.178, 2.65, 14.688]]}, "run_times": ["melt and quench of 2 cells with the learned potential PET-MAD, 64 runs (170 atoms): 2,884 to 5,459 s each on 4 vCPUs (AMD EPYC).", "r²SCAN relaxation, 127 runs (170 atoms): 126 to 1,342 s each on 16 vCPUs (AMD EPYC, Intel Xeon).", "HSE06 single point, 4 runs (170 atoms): 478 to 1,537 s each on 16 vCPUs (AMD EPYC, Intel Xeon)."]}